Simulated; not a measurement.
{"material": "Rh on InAs(001)", "family": "semiconductors under one contact", "design": {"semiconductor": "InAs", "face": "(001)", "contact": "Rh"}, "name": "Rh on InAs(001)", "semiconductor": "InAs", "semiconductor_face": "(001)", "contact": "Rh", "contact_structure": "fcc", "contact_space_group": "Fm-3m", "spin": "none, so any magnetic order is left out", "terminating_element": null, "segregated_element": null, "method": "Periodic cells of alternating semiconductor and contact, each with two interfaces and its own orientation of the contact, which takes the strain. The learned potential PET-MAD chose each cell's endings and arrangement. Our DFT code then relaxed all but the semiconductor's middle in r²SCAN (PAW, 480 eV). A barrier joins r²SCAN's Fermi level to the bulk's HSE06 band edges through the electrostatic potential in that middle, with spin–orbit coupling in the valence edge. It and the interface energy are means of the cell's two interfaces. The interface energy is against the bulk semiconductor and the strained contact, whose strain energy is the learned potential's, at the chemical potentials given, which are in the middle of any range that is left free, and against the pure element for any added atoms. That with no reservoir has each cell at the potentials that favour it least, of those that the two crystals allow. A relaxation has settled once its forces are under 0.12 eV/Å and the next step promises under 0.03 eV, or once they are under 0.35 eV/Å and two steps have gained under 0.03 eV.", "check_against_measurements": {"summary": "The calculated electron barriers were compared with 84 published values, for cleanly laid metals and a few silicides on 16 semiconductors, and their difference between two semiconductors under one contact was 0.42 eV off (root mean square), or 0.38 eV without two partly finished cases. Diamond, SiC, GaN and ZnO were then set aside, as their barriers had been 0.6 to 1.2 eV off in separate checks of changing the contact, and on the other eleven it was 0.30 eV off, against 0.58 eV for predicting none, with barriers that were 0.16 eV too low on average, and nearly 0.4 eV on ZnS, ZnTe and CdTe. The difference between two contacts on one III–V crystal was worse than predicting none, and so was that between two nitrides or other such compounds on Si or Ge. On Ge, counting a later comparison, six of the seven contacts that were calculated under 0.35 eV measure 0.49 to 0.60. The ordered alloys, InAs, GaSb, AlSb, AlP, BP, BAs, BeTe, CdSe, the polar faces of CdS, compound contacts on any of these but Si and Ge, hole barriers, interface energies and the effect of changing the face are unchecked.", "properties": {"electron barrier": {"bar": "missed, with an error in a change of 0.42 eV, against a bar of 0.40 and 1.50 for predicting no change, once two partly finished cases are counted", "least_change_taken_as_resolved": "0.45 eV"}}, "failed": {"a barrier's change between two contacts on one III–V crystal": "an error in a change of 0.22 eV, against a bar of 0.40 and 0.17 for predicting no change", "a barrier's change between two nitrides or other such compounds on Si or Ge": "an error in a change of 0.36 eV, against a bar of 0.40 and 0.26 for predicting no change"}}, "notes": ["arsenic's chemical potential is against its layers as r²SCAN relaxed them, which lie much further apart than in grey arsenic", "every interface is clean and at 0 K; the search lets the outer 3 to 4 Å of each crystal mix, which for a reactive metal can take up most or all of the contact, as that may be only 11 Å thick", "the search is short and can miss the lowest arrangement, and the barriers have no image lowering or band bending", "the k-mesh is shifted to leave out the zone's centre, so states at a band's very edge aren't sampled; a negative barrier means that the Fermi level lies in the band, and its size is rough", "VASP supplied the band edges' small steps from the k-mesh to the true extrema, and the spin–orbit shift"], "caution": "Some of these results are doubtful; see the notes after them.", "electron_barrier_eV": -0.3, "hole_barrier_eV": 0.55, "hse06_band_gap_eV": 0.25, "interface_energy_J_per_m2": 0.28, "interface_energy_with_no_reservoir_J_per_m2": 0.48, "values_are": "means over the cells", "cells_without_a_result": 0, "barrier_standard_error_eV": 0.07, "barrier_standard_error_is": "from the 0.14 eV by which such a contact's cells usually scatter", "chemical_potentials_against_the_elements_eV": {"In": -0.39, "As": -0.39, "Rh": 0.0}, "cells": [{"contact_face": "(100)", "contact_strains_percent": [1.7, 1.7], "area_angstrom2": 37.3, "formula": "As17In15Rh33", "electron_barrier_eV": -0.35, "hole_barrier_eV": 0.6, "interface_energy_J_per_m2": 0.15, "rough_electron_barriers_at_the_semiconductors_upper_and_lower_faces_from_the_field_in_its_middle_eV": [-0.19, -0.5], "depth_of_the_deepest_atom_whose_bonding_differs_from_the_bulks_angstrom": 4.5, "k_mesh": [4, 4, 1], "largest_force_eV_per_angstrom": 0.034, "relaxation_settled": true, "thickest_mixed_layer_angstrom": 2.9, "contact_atoms": 33, "contact_atoms_over_3.6_angstrom_from_the_semiconductors": 14, "structure_from_the_learned_potential": {"lattice_angstrom": [[4.319, 4.319, 0.0], [-4.319, 4.319, 0.0], [-1.113, -1.79, 34.891]], "species": ["Rh", "Rh", "Rh", "Rh", "Rh", "As", "In", "As", "Rh", "Rh", "Rh", "Rh", "In", "In", "Rh", "As", "As", "In", "In", "As", "As", "In", "In", "As", "As", "In", "In", "As", "As", "In", "In", "As", "As", "In", "In", "As", "As", "In", "In", "As", "Rh", "Rh", "Rh", "As", "As", "Rh", "Rh", "Rh", "Rh", "Rh", "Rh", "Rh", "Rh", "Rh", "Rh", "Rh", "Rh", "Rh", "Rh", "Rh", "Rh", "Rh", "Rh", "Rh", "Rh"], "cartesian_positions_angstrom": [[-1.729, 3.579, -13.072], [0.91, 2.651, -13.008], [0.014, 0.085, -13.012], [-0.886, 6.144, -13.002], [1.796, 5.4, -12.81], [0.73, 7.161, -11.217], [-0.01, 4.305, -11.133], [-0.691, 1.387, -11.072], [-2.614, 5.122, -10.937], [2.63, 3.488, -10.917], [-0.464, 6.092, -9.221], [0.446, 2.551, -9.2], [-1.761, 3.93, -8.499], [1.716, 4.711, -8.46], [4.294, 4.317, -8.442], [0.024, 1.861, -6.933], [-0.027, 6.763, -6.946], [-2.16, 2.16, -5.344], [2.16, 2.16, -5.344], [-2.16, 4.319, -3.818], [2.16, 4.319, -3.818], [4.319, 4.319, -2.29], [0.0, 4.319, -2.29], [0.0, 2.16, -0.764], [0.0, 6.478, -0.764], [-2.16, 2.16, 0.764], [2.16, 2.16, 0.764], [-2.16, 4.319, 2.29], [2.16, 4.319, 2.29], [4.319, 4.319, 3.818], [0.0, 4.319, 3.818], [0.0, 2.16, 5.344], [0.0, 6.478, 5.344], [2.131, 6.488, 6.892], [-2.135, 6.494, 6.841], [-2.154, 4.367, 8.396], [2.135, 4.292, 8.415], [-0.02, 0.392, 9.897], [-0.028, 3.97, 9.958], [1.597, 6.566, 11.055], [-0.418, 2.187, 11.983], [0.014, 5.141, 12.349], [0.379, 8.026, 12.389], [-2.398, 5.65, 12.424], [2.382, 4.448, 12.862], [-1.144, 6.895, 14.337], [-1.958, 4.324, 14.387], [1.492, 6.142, 14.406], [0.591, 3.43, 14.406], [-0.236, 0.931, 14.505], [1.514, 1.771, 16.282], [0.633, 7.826, 16.299], [-0.23, 5.2, 16.252], [-1.13, 2.619, 16.307], [2.343, 4.336, 16.265], [-0.245, 0.885, 18.162], [-1.095, 6.928, 18.138], [-1.951, 4.359, 18.162], [1.49, 6.08, 18.156], [0.642, 3.465, 18.144], [2.36, 4.385, 20.023], [1.495, 1.795, 20.036], [0.605, 7.797, 19.992], [-0.237, 5.157, 20.014], [-1.064, 2.634, 20.068]]}, "structure_relaxed_in_r2scan": {"lattice_angstrom": [[4.319, 4.319, 0.0], [-4.319, 4.319, 0.0], [-1.099, -1.777, 34.885]], "species": ["Rh", "Rh", "Rh", "Rh", "Rh", "As", "In", "As", "Rh", "Rh", "Rh", "Rh", "In", "In", "Rh", "As", "As", "In", "In", "As", "As", "In", "In", "As", "As", "In", "In", "As", "As", "In", "In", "As", "As", "In", "In", "As", "As", "In", "In", "As", "Rh", "Rh", "Rh", "As", "As", "Rh", "Rh", "Rh", "Rh", "Rh", "Rh", "Rh", "Rh", "Rh", "Rh", "Rh", "Rh", "Rh", "Rh", "Rh", "Rh", "Rh", "Rh", "Rh", "Rh"], "cartesian_positions_angstrom": [[-1.715, 3.565, -13.055], [0.903, 2.644, -12.985], [0.012, 0.073, -13.022], [-0.876, 6.137, -12.999], [1.782, 5.363, -12.857], [0.738, 7.174, -11.28], [-0.011, 4.321, -11.13], [-0.689, 1.391, -11.126], [-2.597, 5.147, -10.959], [2.613, 3.486, -10.937], [-0.488, 6.131, -9.233], [0.435, 2.549, -9.203], [-1.777, 3.934, -8.536], [1.716, 4.738, -8.514], [4.289, 4.326, -8.376], [0.025, 1.893, -6.903], [-0.026, 6.749, -6.921], [-2.16, 2.16, -5.344], [2.16, 2.16, -5.344], [-2.16, 4.319, -3.818], [2.16, 4.319, -3.818], [4.319, 4.319, -2.29], [0.0, 4.319, -2.29], [0.0, 2.16, -0.764], [0.0, 6.478, -0.764], [-2.16, 2.16, 0.764], [2.16, 2.16, 0.764], [-2.16, 4.319, 2.29], [2.16, 4.319, 2.29], [4.319, 4.319, 3.818], [0.0, 4.319, 3.818], [0.0, 2.16, 5.344], [0.0, 6.478, 5.344], [2.134, 6.466, 6.895], [-2.134, 6.482, 6.843], [-2.17, 4.352, 8.382], [2.12, 4.27, 8.413], [-0.023, 0.376, 9.9], [-0.047, 3.951, 9.98], [1.511, 6.503, 10.972], [-0.461, 2.143, 11.94], [-0.053, 5.144, 12.384], [0.368, 7.965, 12.392], [-2.485, 5.646, 12.533], [2.392, 4.502, 12.9], [-1.128, 6.931, 14.367], [-1.94, 4.341, 14.435], [1.492, 6.138, 14.407], [0.612, 3.463, 14.407], [-0.199, 0.936, 14.478], [1.51, 1.778, 16.305], [0.643, 7.816, 16.325], [-0.225, 5.22, 16.281], [-1.098, 2.63, 16.302], [2.357, 4.35, 16.276], [-0.236, 0.898, 18.169], [-1.09, 6.937, 18.148], [-1.942, 4.358, 18.172], [1.513, 6.091, 18.146], [0.653, 3.477, 18.145], [2.374, 4.392, 20.021], [1.509, 1.792, 20.022], [0.618, 7.807, 20.001], [-0.217, 5.18, 20.006], [-1.062, 2.636, 20.051]]}}, {"contact_face": "(100)", "contact_strains_percent": [-0.3, -0.3], "area_angstrom2": 93.3, "formula": "As48In40Rh87", "electron_barrier_eV": -0.25, "hole_barrier_eV": 0.5, "interface_energy_J_per_m2": 0.2, "k_mesh": [4, 4, 1], "largest_force_eV_per_angstrom": 0.081, "relaxation_settled": true, "thickest_mixed_layer_angstrom": 2.1, "contact_atoms": 87, "contact_atoms_over_3.6_angstrom_from_the_semiconductors": 37, "structure_from_the_learned_potential": {"lattice_angstrom": [[4.319, 8.638, 0.0], [-8.638, 4.319, 0.0], [-6.012, -1.28, 38.191]], "species": ["Rh", "Rh", "Rh", "Rh", "Rh", "Rh", "Rh", "Rh", "Rh", "Rh", "Rh", "Rh", "Rh", "As", "As", "Rh", "Rh", "Rh", "Rh", "Rh", "As", "Rh", "Rh", "Rh", "As", "Rh", "Rh", "As", "As", "Rh", "As", "In", "In", "In", "In", "In", "As", "As", "As", "As", "As", "In", "In", "In", "In", "In", "As", "As", "As", "As", "As", "In", "In", "In", "In", "In", "As", "As", "As", "As", "As", "In", "In", "In", "In", "In", "As", "As", "As", "As", "As", "In", "In", "In", "In", "In", "As", "As", "As", "As", "As", "In", "In", "In", "In", "In", "As", "As", "As", "As", "As", "In", "In", "In", "In", "In", "As", "As", "As", "As", "As", "In", "In", "In", "In", "In", "Rh", "As", "As", "Rh", "Rh", "As", "Rh", "Rh", "Rh", "Rh", "As", "As", "Rh", "Rh", "Rh", "Rh", "As", "Rh", "Rh", "Rh", "Rh", "Rh", "Rh", "Rh", "Rh", "Rh", "Rh", "Rh", "Rh", "Rh", "Rh", "Rh", "Rh", "Rh", "Rh", "Rh", "Rh", "Rh", "Rh", "Rh", "Rh", "Rh", "Rh", "Rh", "Rh", "Rh", "Rh", "Rh", "Rh", "Rh", "Rh", "Rh", "Rh", "Rh", "Rh", "Rh", "Rh", "Rh", "Rh", "Rh", "Rh", "Rh", "Rh", "Rh", "Rh", "Rh", "Rh", "Rh", "Rh"], "cartesian_positions_angstrom": [[1.915, 7.747, -16.145], [-0.104, 2.102, -16.088], [-3.442, 7.107, -16.097], [2.205, 5.104, -16.124], [-1.072, 10.078, -16.088], [-3.77, 9.748, -16.09], [-5.757, 4.087, -16.095], [-0.477, 4.774, -16.064], [-6.041, 6.775, -16.034], [-3.094, 4.449, -16.047], [-2.788, 1.781, -16.029], [-4.05, 12.409, -16.053], [-0.772, 7.472, -16.025], [-2.442, 8.516, -14.263], [0.842, 8.679, -14.152], [0.894, 3.535, -14.152], [-1.124, 0.665, -14.118], [-5.26, 10.966, -14.102], [-1.93, 5.95, -14.109], [-2.554, 11.054, -14.092], [-4.5, 4.419, -14.043], [0.752, 6.278, -14.041], [-1.776, 3.256, -13.941], [-6.946, 5.257, -13.901], [-5.571, 8.666, -13.968], [-4.265, 2.161, -13.466], [-4.392, 6.719, -13.49], [-3.965, 12.236, -12.558], [-0.468, 4.926, -12.518], [-0.895, 8.18, -12.512], [-0.053, 2.084, -12.481], [2.061, 6.526, -11.624], [-1.654, 10.819, -11.445], [-2.783, 6.385, -11.385], [-2.692, 2.261, -11.364], [-5.994, 6.364, -11.391], [2.179, 4.337, -10.054], [-2.096, 8.612, -10.025], [2.083, 8.639, -10.002], [-6.372, 4.27, -9.817], [-2.286, 4.331, -9.774], [-4.345, 8.7, -8.473], [4.281, 8.64, -8.476], [0.039, 4.304, -8.462], [0.001, 8.559, -8.386], [-4.347, 4.313, -8.163], [-0.004, 10.71, -6.832], [-4.316, 6.572, -6.859], [-4.315, 10.822, -6.904], [0.0, 2.148, -6.916], [0.002, 6.422, -6.873], [2.16, 6.478, -5.344], [-2.16, 2.16, -5.344], [-2.16, 6.478, -5.344], [-2.16, 10.797, -5.344], [-6.478, 6.478, -5.344], [2.16, 8.638, -3.818], [-2.16, 4.319, -3.818], [-2.16, 8.638, -3.818], [-6.478, 4.319, -3.818], [2.16, 4.319, -3.818], [-4.319, 8.638, -2.29], [0.0, 0.0, -2.29], [0.0, 4.319, -2.29], [0.0, 8.638, -2.29], [-4.319, 4.319, -2.29], [-4.319, 10.797, -0.764], [0.0, 2.16, -0.764], [0.0, 6.478, -0.764], [-4.319, 2.16, -0.764], [-4.319, 6.478, -0.764], [-2.16, 6.478, 0.764], [-2.16, 10.797, 0.764], [-6.478, 6.478, 0.764], [2.16, 6.478, 0.764], [-2.16, 2.16, 0.764], [-2.16, 8.638, 2.29], [-6.478, 4.319, 2.29], [2.16, 4.319, 2.29], [2.16, 8.638, 2.29], [-2.16, 4.319, 2.29], [0.0, 4.319, 3.818], [0.0, 8.638, 3.818], [-4.319, 4.319, 3.818], [-4.319, 8.638, 3.818], [4.319, 8.638, 3.818], [0.0, 6.478, 5.344], [-4.319, 2.16, 5.344], [-4.319, 6.478, 5.344], [-4.319, 10.797, 5.344], [0.0, 2.16, 5.344], [-6.487, 6.47, 6.913], [2.142, 6.51, 6.892], [-2.142, 2.148, 6.856], [-2.157, 6.474, 6.868], [-2.162, 10.853, 6.785], [-1.98, 8.719, 8.293], [-6.536, 4.267, 8.422], [-2.328, 4.288, 8.413], [-6.463, 8.665, 8.439], [2.176, 8.661, 8.461], [-4.028, 8.899, 9.851], [-4.394, 12.381, 9.994], [-0.268, 4.324, 9.983], [0.091, 9.251, 9.974], [-4.422, 4.042, 10.069], [-6.466, 8.429, 10.971], [-6.858, 5.988, 10.983], [-1.571, 6.866, 11.023], [-4.589, 10.459, 11.889], [-4.34, 2.26, 12.061], [1.866, 6.93, 12.208], [2.355, 9.336, 12.35], [-0.006, 5.504, 12.431], [-3.01, 8.197, 12.459], [0.202, 2.83, 12.47], [-2.336, 10.842, 12.473], [-2.155, 3.146, 12.489], [-0.214, 8.271, 12.494], [-5.29, 4.953, 12.503], [-7.986, 4.436, 12.521], [-2.728, 5.449, 12.559], [-5.378, 7.644, 12.897], [-6.795, 6.121, 14.449], [1.528, 4.443, 14.442], [-1.463, 6.834, 14.486], [-3.785, 3.76, 14.493], [-1.785, 9.48, 14.481], [-4.818, 11.778, 14.512], [-6.447, 3.496, 14.535], [-1.139, 4.16, 14.526], [0.872, 9.797, 14.539], [-4.458, 9.199, 14.542], [1.208, 7.105, 14.528], [-0.787, 1.474, 14.555], [-4.092, 6.436, 14.559], [-2.291, 2.649, 16.416], [-2.602, 5.297, 16.417], [-7.951, 4.642, 16.418], [0.369, 2.995, 16.372], [0.032, 5.664, 16.412], [-0.309, 8.305, 16.409], [-0.629, 10.953, 16.381], [-5.276, 4.987, 16.415], [-5.627, 7.634, 16.393], [2.673, 5.958, 16.394], [2.348, 8.614, 16.401], [-2.95, 7.969, 16.392], [-3.282, 10.651, 16.414], [-1.122, 4.148, 18.306], [-1.462, 6.822, 18.311], [-6.778, 6.146, 18.293], [1.525, 4.479, 18.315], [1.186, 7.136, 18.338], [0.867, 9.793, 18.31], [-3.788, 3.819, 18.314], [-4.12, 6.48, 18.304], [-4.452, 9.128, 18.309], [-4.789, 11.785, 18.327], [-0.794, 1.502, 18.302], [-1.797, 9.476, 18.31], [-6.448, 3.487, 18.326], [0.028, 5.648, 20.214], [-0.314, 8.321, 20.238], [-5.615, 7.635, 20.228], [2.709, 5.981, 20.232], [2.338, 8.633, 20.231], [-2.297, 2.657, 20.221], [-2.612, 5.315, 20.192], [-2.955, 7.975, 20.226], [-3.276, 10.621, 20.234], [-7.946, 4.655, 20.223], [0.374, 2.994, 20.227], [-0.632, 10.956, 20.239], [-5.309, 4.983, 20.199]]}, "structure_relaxed_in_r2scan": {"lattice_angstrom": [[4.319, 8.638, 0.0], [-8.638, 4.319, 0.0], [-6.104, -1.271, 38.252]], "species": ["Rh", "Rh", "Rh", "Rh", "Rh", "Rh", "Rh", "Rh", "Rh", "Rh", "Rh", "Rh", "Rh", "As", "As", "Rh", "Rh", "Rh", "Rh", "Rh", "As", "Rh", "Rh", "Rh", "As", "Rh", "Rh", "As", "As", "Rh", "As", "In", "In", "In", "In", "In", "As", "As", "As", "As", "As", "In", "In", "In", "In", "In", "As", "As", "As", "As", "As", "In", "In", "In", "In", "In", "As", "As", "As", "As", "As", "In", "In", "In", "In", "In", "As", "As", "As", "As", "As", "In", "In", "In", "In", "In", "As", "As", "As", "As", "As", "In", "In", "In", "In", "In", "As", "As", "As", "As", "As", "In", "In", "In", "In", "In", "As", "As", "As", "As", "As", "In", "In", "In", "In", "In", "Rh", "As", "As", "Rh", "Rh", "As", "Rh", "Rh", "Rh", "Rh", "As", "As", "Rh", "Rh", "Rh", "Rh", "As", "Rh", "Rh", "Rh", "Rh", "Rh", "Rh", "Rh", "Rh", "Rh", "Rh", "Rh", "Rh", "Rh", "Rh", "Rh", "Rh", "Rh", "Rh", "Rh", "Rh", "Rh", "Rh", "Rh", "Rh", "Rh", "Rh", "Rh", "Rh", "Rh", "Rh", "Rh", "Rh", "Rh", "Rh", "Rh", "Rh", "Rh", "Rh", "Rh", "Rh", "Rh", "Rh", "Rh", "Rh", "Rh", "Rh", "Rh", "Rh", "Rh", "Rh", "Rh", "Rh"], "cartesian_positions_angstrom": [[1.957, 7.752, -16.179], [-0.077, 2.113, -16.104], [-3.448, 7.108, -16.116], [2.194, 5.119, -16.148], [-1.016, 10.079, -16.085], [-3.76, 9.761, -16.09], [-5.709, 4.081, -16.084], [-0.433, 4.773, -16.087], [-6.036, 6.751, -16.084], [-3.058, 4.473, -16.147], [-2.745, 1.815, -16.108], [-4.039, 12.415, -16.076], [-0.744, 7.426, -16.127], [-2.228, 8.595, -14.489], [0.694, 8.639, -14.321], [1.117, 3.537, -14.112], [-1.288, 0.702, -14.117], [-5.251, 10.97, -14.107], [-2.081, 6.031, -14.101], [-2.479, 11.112, -14.102], [-4.289, 4.321, -14.107], [0.731, 6.267, -14.104], [-1.602, 3.375, -14.108], [-7.202, 5.165, -14.102], [-5.222, 8.66, -14.212], [-3.992, 2.132, -13.417], [-4.859, 6.487, -13.494], [-3.992, 12.221, -12.555], [-0.513, 5.003, -12.557], [-0.929, 8.218, -12.546], [-0.073, 2.115, -12.563], [2.017, 6.551, -11.709], [-1.561, 10.816, -11.528], [-2.954, 6.496, -11.547], [-2.577, 2.25, -11.249], [-6.165, 6.423, -11.256], [2.138, 4.423, -9.997], [-2.122, 8.627, -10.051], [2.105, 8.595, -9.947], [-6.41, 4.216, -9.823], [-2.286, 4.46, -9.834], [-4.332, 8.707, -8.477], [4.286, 8.62, -8.427], [-0.016, 4.328, -8.446], [-0.034, 8.549, -8.4], [-4.336, 4.319, -8.212], [-0.004, 10.719, -6.845], [-4.322, 6.567, -6.86], [-4.313, 10.803, -6.871], [-0.004, 2.161, -6.909], [-0.006, 6.436, -6.85], [2.16, 6.478, -5.344], [-2.16, 2.16, -5.344], [-2.16, 6.478, -5.344], [-2.16, 10.797, -5.344], [-6.478, 6.478, -5.344], [2.16, 8.638, -3.818], [-2.16, 4.319, -3.818], [-2.16, 8.638, -3.818], [-6.478, 4.319, -3.818], [2.16, 4.319, -3.818], [-4.319, 8.638, -2.29], [0.0, 0.0, -2.29], [0.0, 4.319, -2.29], [0.0, 8.638, -2.29], [-4.319, 4.319, -2.29], [-4.319, 10.797, -0.764], [0.0, 2.16, -0.764], [0.0, 6.478, -0.764], [-4.319, 2.16, -0.764], [-4.319, 6.478, -0.764], [-2.16, 6.478, 0.764], [-2.16, 10.797, 0.764], [-6.478, 6.478, 0.764], [2.16, 6.478, 0.764], [-2.16, 2.16, 0.764], [-2.16, 8.638, 2.29], [-6.478, 4.319, 2.29], [2.16, 4.319, 2.29], [2.16, 8.638, 2.29], [-2.16, 4.319, 2.29], [0.0, 4.319, 3.818], [0.0, 8.638, 3.818], [-4.319, 4.319, 3.818], [-4.319, 8.638, 3.818], [4.319, 8.638, 3.818], [0.0, 6.478, 5.344], [-4.319, 2.16, 5.344], [-4.319, 6.478, 5.344], [-4.319, 10.797, 5.344], [0.0, 2.16, 5.344], [-6.481, 6.454, 6.926], [2.15, 6.491, 6.891], [-2.14, 2.138, 6.861], [-2.149, 6.473, 6.875], [-2.154, 10.829, 6.812], [-1.877, 8.692, 8.306], [-6.444, 4.259, 8.432], [-2.216, 4.292, 8.419], [-6.397, 8.659, 8.422], [2.23, 8.642, 8.437], [-3.92, 8.85, 9.872], [-4.327, 12.407, 9.996], [-0.192, 4.319, 10.072], [0.2, 9.157, 10.061], [-4.297, 4.112, 10.12], [-6.34, 8.454, 10.938], [-6.844, 6.007, 10.985], [-1.651, 6.795, 11.056], [-4.334, 10.483, 11.88], [-4.186, 2.268, 12.038], [2.061, 6.577, 12.342], [2.163, 8.931, 12.546], [-0.063, 5.605, 12.499], [-3.16, 7.986, 12.533], [0.341, 2.973, 12.524], [-2.158, 11.069, 12.514], [-1.982, 2.868, 12.617], [-0.437, 8.301, 12.572], [-5.381, 4.866, 12.543], [-8.073, 4.563, 12.533], [-2.779, 5.21, 12.526], [-5.564, 7.66, 13.028], [-6.842, 6.141, 14.512], [1.444, 4.5, 14.546], [-1.563, 6.825, 14.465], [-3.89, 3.778, 14.548], [-1.9, 9.51, 14.459], [-4.895, 11.806, 14.478], [-6.55, 3.525, 14.621], [-1.221, 4.189, 14.556], [0.764, 9.836, 14.552], [-4.527, 9.233, 14.525], [1.111, 7.154, 14.526], [-0.855, 1.515, 14.509], [-4.15, 6.418, 14.552], [-2.358, 2.668, 16.438], [-2.675, 5.324, 16.453], [-8.04, 4.678, 16.466], [0.284, 3.008, 16.418], [-0.036, 5.694, 16.437], [-0.402, 8.329, 16.407], [-0.714, 10.97, 16.407], [-5.34, 5.006, 16.45], [-5.696, 7.654, 16.422], [2.617, 6.002, 16.412], [2.265, 8.645, 16.414], [-3.028, 7.982, 16.413], [-3.364, 10.664, 16.424], [-1.198, 4.163, 18.349], [-1.531, 6.84, 18.328], [-6.837, 6.166, 18.329], [1.464, 4.498, 18.35], [1.118, 7.161, 18.347], [0.795, 9.808, 18.329], [-3.862, 3.821, 18.334], [-4.176, 6.506, 18.324], [-4.524, 9.15, 18.327], [-4.87, 11.815, 18.337], [-0.872, 1.524, 18.347], [-1.869, 9.487, 18.321], [-6.521, 3.495, 18.347], [-0.03, 5.678, 20.24], [-0.383, 8.328, 20.259], [-5.68, 7.653, 20.244], [2.642, 6.004, 20.246], [2.264, 8.644, 20.257], [-2.374, 2.671, 20.252], [-2.672, 5.332, 20.223], [-3.002, 7.996, 20.257], [-3.343, 10.634, 20.244], [-8.002, 4.662, 20.226], [0.292, 3.011, 20.254], [-0.71, 10.971, 20.259], [-5.353, 4.997, 20.202]]}}, {"contact_face": "(100)", "contact_strains_percent": [-0.3, -0.3], "area_angstrom2": 93.3, "formula": "As46In40Rh91", "electron_barrier_eV": -0.33, "hole_barrier_eV": 0.58, "interface_energy_J_per_m2": 0.39, "rough_electron_barriers_at_the_semiconductors_upper_and_lower_faces_from_the_field_in_its_middle_eV": [-0.44, -0.21], "k_mesh": [4, 4, 1], "largest_force_eV_per_angstrom": 0.045, "relaxation_settled": true, "thickest_mixed_layer_angstrom": 2.4, "contact_atoms": 91, "contact_atoms_over_3.6_angstrom_from_the_semiconductors": 41, "structure_from_the_learned_potential": {"lattice_angstrom": [[4.319, 8.638, 0.0], [-8.638, 4.319, 0.0], [-1.012, 0.212, 38.043]], "species": ["Rh", "Rh", "Rh", "Rh", "Rh", "Rh", "Rh", "Rh", "Rh", "Rh", "Rh", "Rh", "Rh", "As", "As", "As", "Rh", "Rh", "Rh", "Rh", "Rh", "Rh", "Rh", "Rh", "As", "Rh", "As", "Rh", "Rh", "Rh", "In", "As", "In", "In", "In", "In", "As", "As", "As", "As", "As", "In", "In", "In", "In", "In", "As", "As", "As", "As", "As", "In", "In", "In", "In", "In", "As", "As", "As", "As", "As", "In", "In", "In", "In", "In", "As", "As", "As", "As", "As", "In", "In", "In", "In", "In", "As", "As", "As", "As", "As", "In", "In", "In", "In", "In", "As", "As", "As", "As", "As", "In", "In", "In", "In", "In", "As", "As", "As", "As", "As", "In", "In", "In", "In", "Rh", "In", "Rh", "As", "Rh", "As", "Rh", "Rh", "Rh", "Rh", "Rh", "Rh", "Rh", "As", "Rh", "As", "As", "Rh", "Rh", "Rh", "Rh", "Rh", "Rh", "Rh", "Rh", "Rh", "Rh", "Rh", "Rh", "Rh", "Rh", "Rh", "Rh", "Rh", "Rh", "Rh", "Rh", "Rh", "Rh", "Rh", "Rh", "Rh", "Rh", "Rh", "Rh", "Rh", "Rh", "Rh", "Rh", "Rh", "Rh", "Rh", "Rh", "Rh", "Rh", "Rh", "Rh", "Rh", "Rh", "Rh", "Rh", "Rh", "Rh", "Rh", "Rh", "Rh", "Rh", "Rh", "Rh", "Rh", "Rh", "Rh"], "cartesian_positions_angstrom": [[-4.312, 2.446, -16.131], [-0.983, 7.46, -16.057], [1.347, 8.815, -16.052], [-3.627, 12.059, -16.022], [-3.274, 6.129, -16.017], [2.67, 6.479, -15.985], [-4.626, 8.462, -15.973], [-0.623, 1.462, -15.975], [-5.702, 4.774, -15.998], [-2.305, 9.775, -15.966], [0.277, 5.13, -15.908], [-6.991, 7.109, -15.886], [-2.014, 3.755, -15.853], [-3.942, 4.374, -14.332], [2.974, 8.8, -14.086], [-0.868, 8.997, -14.066], [-5.121, 6.586, -14.041], [-1.545, 11.474, -13.989], [2.091, 4.707, -13.94], [-7.468, 5.022, -13.927], [0.901, 7.293, -13.913], [-0.229, 2.995, -13.796], [-3.166, 1.725, -13.703], [-2.266, 7.004, -13.645], [-4.105, 8.715, -13.613], [-4.465, 11.09, -13.615], [-0.426, 5.336, -13.523], [-2.404, 4.277, -12.56], [-2.304, 9.548, -12.134], [-5.178, 4.768, -12.014], [-6.862, 6.999, -11.944], [-4.658, 2.384, -11.834], [2.258, 6.469, -11.669], [-3.204, 11.994, -11.525], [-1.456, 1.962, -11.525], [-3.188, 6.395, -11.13], [2.141, 4.442, -9.998], [2.244, 8.555, -9.995], [-2.089, 4.133, -9.942], [-2.294, 8.533, -9.944], [-6.444, 5.023, -9.791], [-0.011, 8.579, -8.508], [-4.294, 4.231, -8.393], [0.048, 4.364, -8.416], [-4.41, 8.623, -8.366], [4.287, 8.633, -8.325], [-0.015, 10.707, -6.903], [-4.312, 6.442, -6.875], [-4.314, 10.782, -6.855], [-0.0, 2.198, -6.872], [0.007, 6.49, -6.877], [2.16, 6.478, -5.344], [-2.16, 2.16, -5.344], [-2.16, 6.478, -5.344], [-2.16, 10.797, -5.344], [-6.478, 6.478, -5.344], [2.16, 8.638, -3.818], [-2.16, 4.319, -3.818], [-2.16, 8.638, -3.818], [-6.478, 4.319, -3.818], [2.16, 4.319, -3.818], [-4.319, 8.638, -2.29], [0.0, 0.0, -2.29], [0.0, 4.319, -2.29], [0.0, 8.638, -2.29], [-4.319, 4.319, -2.29], [-4.319, 10.797, -0.764], [0.0, 2.16, -0.764], [0.0, 6.478, -0.764], [-4.319, 2.16, -0.764], [-4.319, 6.478, -0.764], [-2.16, 6.478, 0.764], [-2.16, 10.797, 0.764], [-6.478, 6.478, 0.764], [2.16, 6.478, 0.764], [-2.16, 2.16, 0.764], [-2.16, 8.638, 2.29], [-6.478, 4.319, 2.29], [2.16, 4.319, 2.29], [2.16, 8.638, 2.29], [-2.16, 4.319, 2.29], [0.0, 4.319, 3.818], [0.0, 8.638, 3.818], [-4.319, 4.319, 3.818], [-4.319, 8.638, 3.818], [4.319, 8.638, 3.818], [0.0, 6.478, 5.344], [-4.319, 2.16, 5.344], [-4.319, 6.478, 5.344], [-4.319, 10.797, 5.344], [0.0, 2.16, 5.344], [-6.464, 6.483, 6.858], [2.143, 6.445, 6.815], [-2.139, 2.212, 6.839], [-2.179, 6.49, 6.928], [-2.153, 10.669, 6.839], [-6.698, 4.243, 8.32], [2.179, 8.643, 8.366], [-2.113, 8.654, 8.515], [-6.395, 8.758, 8.528], [-2.179, 4.232, 8.559], [-4.43, 3.53, 9.731], [0.674, 2.792, 9.931], [0.133, 8.729, 10.031], [-4.233, 9.209, 10.054], [-1.893, 2.091, 10.169], [3.899, 8.15, 10.333], [1.398, 6.192, 10.442], [-0.965, 5.757, 10.533], [-6.59, 4.957, 10.603], [-4.474, 6.337, 10.939], [-0.181, 10.643, 11.889], [-0.461, 3.932, 12.025], [-5.02, 10.642, 12.286], [2.023, 8.627, 12.398], [-2.498, 5.823, 12.404], [-0.268, 7.299, 12.434], [-6.388, 6.968, 12.431], [-2.305, 2.54, 12.47], [-3.967, 8.126, 12.494], [1.634, 5.023, 12.521], [-1.87, 9.169, 12.544], [0.137, 1.154, 12.541], [-2.678, 11.78, 12.547], [-4.837, 4.574, 12.583], [1.648, 6.718, 14.32], [3.983, 7.982, 14.384], [-2.979, 4.006, 14.378], [-6.68, 5.031, 14.425], [-3.335, 10.011, 14.429], [-0.654, 5.346, 14.421], [-4.339, 6.328, 14.461], [-2.016, 7.637, 14.465], [0.298, 9.032, 14.474], [-5.314, 2.68, 14.476], [-5.66, 8.652, 14.486], [0.616, 3.01, 14.516], [-1.652, 1.628, 14.54], [-3.51, 2.197, 16.344], [-4.833, 4.507, 16.338], [-2.85, 11.818, 16.328], [0.18, 1.167, 16.369], [-1.182, 3.524, 16.34], [-2.514, 5.82, 16.351], [-3.826, 8.164, 16.364], [-6.159, 6.832, 16.35], [1.142, 4.85, 16.319], [-0.168, 7.155, 16.319], [-1.507, 9.478, 16.342], [-5.186, 10.502, 16.326], [2.14, 8.48, 16.369], [-2.996, 4.013, 18.255], [-4.342, 6.319, 18.244], [-6.657, 5.005, 18.266], [0.658, 3.028, 18.277], [-0.673, 5.348, 18.243], [-2.012, 7.645, 18.258], [-3.361, 9.997, 18.235], [-5.671, 8.663, 18.256], [1.644, 6.659, 18.252], [0.322, 8.996, 18.27], [-5.339, 2.682, 18.254], [3.961, 8.009, 18.238], [-1.667, 1.702, 18.257], [-2.513, 5.802, 20.191], [-3.84, 8.185, 20.158], [-6.165, 6.838, 20.176], [1.144, 4.829, 20.197], [-0.173, 7.142, 20.178], [-1.532, 9.48, 20.1], [-2.854, 11.814, 20.135], [-5.184, 10.49, 20.182], [2.161, 8.485, 20.162], [-3.467, 2.206, 20.167], [-4.82, 4.518, 20.157], [0.141, 1.213, 20.155], [-1.158, 3.543, 20.195]]}, "structure_relaxed_in_r2scan": {"lattice_angstrom": [[4.319, 8.638, 0.0], [-8.638, 4.319, 0.0], [-1.015, 0.207, 38.062]], "species": ["Rh", "Rh", "Rh", "Rh", "Rh", "Rh", "Rh", "Rh", "Rh", "Rh", "Rh", "Rh", "Rh", "As", "As", "As", "Rh", "Rh", "Rh", "Rh", "Rh", "Rh", "Rh", "Rh", "As", "Rh", "As", "Rh", "Rh", "Rh", "In", "As", "In", "In", "In", "In", "As", "As", "As", "As", "As", "In", "In", "In", "In", "In", "As", "As", "As", "As", "As", "In", "In", "In", "In", "In", "As", "As", "As", "As", "As", "In", "In", "In", "In", "In", "As", "As", "As", "As", "As", "In", "In", "In", "In", "In", "As", "As", "As", "As", "As", "In", "In", "In", "In", "In", "As", "As", "As", "As", "As", "In", "In", "In", "In", "In", "As", "As", "As", "As", "As", "In", "In", "In", "In", "Rh", "In", "Rh", "As", "Rh", "As", "Rh", "Rh", "Rh", "Rh", "Rh", "Rh", "Rh", "As", "Rh", "As", "As", "Rh", "Rh", "Rh", "Rh", "Rh", "Rh", "Rh", "Rh", "Rh", "Rh", "Rh", "Rh", "Rh", "Rh", "Rh", "Rh", "Rh", "Rh", "Rh", "Rh", "Rh", "Rh", "Rh", "Rh", "Rh", "Rh", "Rh", "Rh", "Rh", "Rh", "Rh", "Rh", "Rh", "Rh", "Rh", "Rh", "Rh", "Rh", "Rh", "Rh", "Rh", "Rh", "Rh", "Rh", "Rh", "Rh", "Rh", "Rh", "Rh", "Rh", "Rh", "Rh", "Rh", "Rh", "Rh"], "cartesian_positions_angstrom": [[-4.296, 2.462, -16.112], [-0.999, 7.453, -16.054], [1.323, 8.809, -16.061], [-3.621, 12.074, -16.017], [-3.281, 6.154, -16.03], [2.681, 6.492, -15.966], [-4.626, 8.48, -15.986], [-0.625, 1.465, -15.978], [-5.714, 4.797, -16.012], [-2.313, 9.784, -16.009], [0.303, 5.14, -15.963], [-7.001, 7.112, -15.895], [-1.984, 3.771, -15.891], [-3.93, 4.376, -14.414], [2.98, 8.697, -14.177], [-0.854, 9.015, -14.147], [-5.105, 6.584, -14.046], [-1.554, 11.493, -13.998], [2.105, 4.691, -13.98], [-7.462, 5.039, -13.9], [0.843, 7.232, -13.903], [-0.289, 2.96, -13.764], [-3.122, 1.685, -13.725], [-2.22, 6.999, -13.615], [-4.072, 8.711, -13.643], [-4.425, 11.062, -13.579], [-0.518, 5.285, -13.665], [-2.517, 4.256, -12.553], [-2.231, 9.554, -12.164], [-5.248, 4.826, -12.011], [-6.869, 7.063, -11.981], [-4.618, 2.459, -11.882], [2.238, 6.47, -11.696], [-3.189, 11.966, -11.491], [-1.489, 1.973, -11.516], [-3.182, 6.391, -11.104], [2.115, 4.454, -9.986], [2.238, 8.559, -9.986], [-2.125, 4.136, -9.905], [-2.293, 8.575, -9.963], [-6.427, 5.031, -9.76], [-0.029, 8.586, -8.521], [-4.315, 4.217, -8.373], [0.017, 4.373, -8.412], [-4.408, 8.629, -8.386], [4.305, 8.636, -8.347], [-0.015, 10.699, -6.884], [-4.31, 6.448, -6.87], [-4.314, 10.784, -6.857], [-0.002, 2.195, -6.866], [0.005, 6.503, -6.87], [2.16, 6.478, -5.344], [-2.16, 2.16, -5.344], [-2.16, 6.478, -5.344], [-2.16, 10.797, -5.344], [-6.478, 6.478, -5.344], [2.16, 8.638, -3.818], [-2.16, 4.319, -3.818], [-2.16, 8.638, -3.818], [-6.478, 4.319, -3.818], [2.16, 4.319, -3.818], [-4.319, 8.638, -2.29], [0.0, 0.0, -2.29], [0.0, 4.319, -2.29], [0.0, 8.638, -2.29], [-4.319, 4.319, -2.29], [-4.319, 10.797, -0.764], [0.0, 2.16, -0.764], [0.0, 6.478, -0.764], [-4.319, 2.16, -0.764], [-4.319, 6.478, -0.764], [-2.16, 6.478, 0.764], [-2.16, 10.797, 0.764], [-6.478, 6.478, 0.764], [2.16, 6.478, 0.764], [-2.16, 2.16, 0.764], [-2.16, 8.638, 2.29], [-6.478, 4.319, 2.29], [2.16, 4.319, 2.29], [2.16, 8.638, 2.29], [-2.16, 4.319, 2.29], [0.0, 4.319, 3.818], [0.0, 8.638, 3.818], [-4.319, 4.319, 3.818], [-4.319, 8.638, 3.818], [4.319, 8.638, 3.818], [0.0, 6.478, 5.344], [-4.319, 2.16, 5.344], [-4.319, 6.478, 5.344], [-4.319, 10.797, 5.344], [0.0, 2.16, 5.344], [-6.452, 6.488, 6.864], [2.14, 6.446, 6.839], [-2.137, 2.198, 6.844], [-2.19, 6.469, 6.963], [-2.16, 10.668, 6.859], [-6.726, 4.259, 8.298], [2.3, 8.65, 8.356], [-2.093, 8.647, 8.537], [-6.401, 8.73, 8.512], [-2.214, 4.209, 8.586], [-4.481, 3.464, 9.714], [0.677, 2.788, 9.978], [0.216, 8.654, 10.003], [-4.253, 9.192, 10.089], [-1.873, 2.007, 10.276], [3.944, 8.124, 10.412], [1.349, 6.071, 10.491], [-0.998, 5.767, 10.575], [-6.565, 4.978, 10.596], [-4.478, 6.305, 10.975], [-0.158, 10.564, 11.848], [-0.472, 3.92, 12.032], [-5.064, 10.597, 12.339], [2.078, 8.61, 12.451], [-2.499, 5.808, 12.456], [-0.277, 7.377, 12.401], [-6.34, 6.928, 12.502], [-2.383, 2.661, 12.517], [-3.934, 8.111, 12.521], [1.559, 4.999, 12.637], [-1.896, 9.249, 12.626], [0.141, 1.177, 12.549], [-2.702, 11.741, 12.536], [-4.843, 4.506, 12.595], [1.639, 6.742, 14.35], [3.976, 7.988, 14.391], [-2.996, 4.021, 14.442], [-6.688, 5.008, 14.447], [-3.369, 9.996, 14.463], [-0.658, 5.349, 14.418], [-4.356, 6.318, 14.458], [-2.013, 7.627, 14.484], [0.295, 9.036, 14.466], [-5.317, 2.666, 14.476], [-5.66, 8.656, 14.499], [0.612, 3.017, 14.515], [-1.663, 1.644, 14.504], [-3.519, 2.205, 16.346], [-4.858, 4.506, 16.354], [-2.862, 11.817, 16.343], [0.167, 1.175, 16.368], [-1.19, 3.527, 16.352], [-2.522, 5.832, 16.371], [-3.837, 8.156, 16.365], [-6.161, 6.825, 16.359], [1.137, 4.849, 16.318], [-0.171, 7.157, 16.335], [-1.505, 9.48, 16.352], [-5.192, 10.51, 16.347], [2.135, 8.495, 16.369], [-2.997, 4.01, 18.261], [-4.348, 6.33, 18.262], [-6.658, 5.018, 18.279], [0.65, 3.024, 18.278], [-0.674, 5.351, 18.255], [-2.012, 7.654, 18.269], [-3.359, 10.0, 18.251], [-5.677, 8.671, 18.268], [1.641, 6.666, 18.259], [0.319, 8.999, 18.284], [-5.345, 2.685, 18.276], [3.959, 8.016, 18.249], [-1.674, 1.701, 18.266], [-2.517, 5.812, 20.182], [-3.85, 8.187, 20.157], [-6.168, 6.848, 20.187], [1.145, 4.833, 20.198], [-0.174, 7.138, 20.188], [-1.527, 9.489, 20.117], [-2.86, 11.83, 20.138], [-5.184, 10.502, 20.189], [2.155, 8.495, 20.175], [-3.482, 2.202, 20.171], [-4.82, 4.512, 20.172], [0.144, 1.21, 20.162], [-1.158, 3.532, 20.194]]}}, {"contact_face": "(111)", "contact_strains_percent": [1.7, -2.2], "area_angstrom2": 93.3, "formula": "As46In40Rh84", "electron_barrier_eV": -0.28, "hole_barrier_eV": 0.53, "interface_energy_J_per_m2": 0.37, "k_mesh": [4, 4, 1], "largest_force_eV_per_angstrom": 0.104, "relaxation_settled": true, "thickest_mixed_layer_angstrom": 2.5, "contact_atoms": 84, "contact_atoms_over_3.6_angstrom_from_the_semiconductors": 32, "structure_from_the_learned_potential": {"lattice_angstrom": [[4.319, 8.638, 0.0], [-8.638, 4.319, 0.0], [0.445, -0.986, 37.358]], "species": ["Rh", "Rh", "Rh", "Rh", "Rh", "Rh", "Rh", "Rh", "Rh", "Rh", "Rh", "Rh", "Rh", "Rh", "Rh", "As", "As", "As", "Rh", "As", "Rh", "Rh", "Rh", "Rh", "Rh", "Rh", "Rh", "Rh", "Rh", "As", "In", "Rh", "Rh", "In", "In", "In", "In", "As", "As", "As", "As", "As", "In", "In", "In", "In", "In", "As", "As", "As", "As", "As", "In", "In", "In", "In", "In", "As", "As", "As", "As", "As", "In", "In", "In", "In", "In", "As", "As", "As", "As", "As", "In", "In", "In", "In", "In", "As", "As", "As", "As", "As", "In", "In", "In", "In", "In", "As", "As", "As", "As", "As", "In", "In", "In", "In", "In", "As", "As", "As", "As", "As", "In", "In", "In", "In", "In", "Rh", "As", "As", "Rh", "Rh", "Rh", "Rh", "Rh", "Rh", "Rh", "Rh", "As", "Rh", "Rh", "As", "Rh", "As", "As", "Rh", "Rh", "Rh", "Rh", "Rh", "Rh", "Rh", "Rh", "Rh", "Rh", "Rh", "Rh", "Rh", "Rh", "Rh", "Rh", "Rh", "Rh", "Rh", "Rh", "Rh", "Rh", "Rh", "Rh", "Rh", "Rh", "Rh", "Rh", "Rh", "Rh", "Rh", "Rh", "Rh", "Rh", "Rh", "Rh", "Rh", "Rh", "Rh", "Rh", "Rh", "Rh", "Rh", "Rh", "Rh"], "cartesian_positions_angstrom": [[2.794, 6.82, -16.153], [-4.383, 6.798, -16.101], [-2.376, 5.106, -16.098], [-1.778, 7.66, -16.107], [-3.867, 9.355, -16.086], [0.227, 5.937, -16.103], [0.78, 8.513, -16.06], [-1.228, 10.258, -16.058], [-6.989, 5.922, -16.003], [-6.382, 8.546, -16.058], [-3.244, 11.95, -16.011], [-0.381, 3.351, -16.002], [-2.892, 2.483, -15.973], [-0.95, 0.738, -15.972], [-4.952, 4.19, -15.968], [0.83, 4.274, -13.98], [-0.796, 8.753, -14.001], [-4.469, 12.278, -13.849], [-2.827, 10.254, -13.806], [-4.102, 5.006, -13.791], [-2.893, 7.094, -13.79], [-5.764, 7.13, -13.768], [-1.827, 4.119, -13.761], [1.912, 8.713, -13.718], [-5.716, 10.115, -13.74], [-6.468, 4.407, -13.667], [-4.324, 2.483, -13.686], [-0.009, 1.876, -13.691], [0.004, 6.498, -13.452], [-4.228, 8.658, -12.584], [-2.171, 2.152, -11.872], [0.037, 8.874, -11.751], [0.023, 4.038, -11.735], [-6.94, 6.248, -11.504], [-1.678, 10.978, -11.488], [-1.766, 6.334, -11.442], [1.788, 6.585, -11.424], [2.15, 8.758, -9.955], [-2.003, 8.611, -9.993], [-2.129, 4.188, -9.953], [2.008, 4.313, -9.968], [-6.471, 4.3, -9.838], [-4.312, 8.631, -8.562], [0.033, 8.652, -8.343], [-0.029, 4.297, -8.325], [-4.279, 4.363, -8.361], [4.29, 8.586, -8.36], [0.008, 10.83, -6.863], [-4.305, 6.54, -6.912], [-4.33, 10.724, -6.914], [-0.006, 2.113, -6.859], [0.001, 6.479, -6.851], [2.16, 6.478, -5.344], [-2.16, 2.16, -5.344], [-2.16, 6.478, -5.344], [-2.16, 10.797, -5.344], [-6.478, 6.478, -5.344], [2.16, 8.638, -3.818], [-2.16, 4.319, -3.818], [-2.16, 8.638, -3.818], [-6.478, 4.319, -3.818], [2.16, 4.319, -3.818], [-4.319, 8.638, -2.29], [0.0, 0.0, -2.29], [0.0, 4.319, -2.29], [0.0, 8.638, -2.29], [-4.319, 4.319, -2.29], [-4.319, 10.797, -0.764], [0.0, 2.16, -0.764], [0.0, 6.478, -0.764], [-4.319, 2.16, -0.764], [-4.319, 6.478, -0.764], [-2.16, 6.478, 0.764], [-2.16, 10.797, 0.764], [-6.478, 6.478, 0.764], [2.16, 6.478, 0.764], [-2.16, 2.16, 0.764], [-2.16, 8.638, 2.29], [-6.478, 4.319, 2.29], [2.16, 4.319, 2.29], [2.16, 8.638, 2.29], [-2.16, 4.319, 2.29], [0.0, 4.319, 3.818], [0.0, 8.638, 3.818], [-4.319, 4.319, 3.818], [-4.319, 8.638, 3.818], [4.319, 8.638, 3.818], [0.0, 6.478, 5.344], [-4.319, 2.16, 5.344], [-4.319, 6.478, 5.344], [-4.319, 10.797, 5.344], [0.0, 2.16, 5.344], [-6.496, 6.463, 6.849], [2.179, 6.409, 6.823], [-2.165, 2.116, 6.891], [-2.162, 6.488, 6.818], [-2.153, 10.876, 6.91], [2.185, 8.525, 8.369], [-2.156, 8.593, 8.395], [2.076, 4.296, 8.418], [-6.51, 4.406, 8.485], [-2.23, 4.411, 8.438], [-0.052, 4.753, 9.937], [-4.497, 8.188, 9.982], [0.062, 8.192, 9.965], [-4.349, 4.835, 10.05], [4.242, 8.587, 10.068], [-2.218, 6.674, 10.337], [-2.322, 1.96, 10.768], [-2.811, 10.41, 10.762], [0.076, 6.58, 12.161], [-1.854, 8.612, 12.267], [-4.33, 9.592, 12.365], [0.782, 9.219, 12.362], [-0.805, 1.238, 12.413], [-0.058, 3.782, 12.39], [-4.032, 7.018, 12.45], [-3.293, 12.154, 12.444], [-2.091, 5.55, 12.498], [-5.156, 4.688, 12.542], [2.704, 7.388, 12.547], [-7.075, 6.185, 12.601], [-2.895, 3.288, 12.587], [1.947, 5.038, 12.631], [-1.018, 10.903, 12.755], [-5.954, 7.562, 14.459], [-1.397, 6.731, 14.611], [1.175, 7.61, 14.676], [-3.394, 8.434, 14.664], [3.792, 8.432, 14.727], [-2.495, 1.558, 14.727], [-2.846, 11.0, 14.779], [-0.802, 9.302, 14.729], [0.052, 2.379, 14.763], [-6.609, 4.96, 14.769], [0.63, 5.005, 14.759], [-5.415, 10.201, 14.753], [-3.985, 5.825, 14.787], [-1.901, 4.135, 14.842], [-4.531, 3.283, 14.83], [-4.924, 8.698, 16.858], [-5.516, 6.112, 16.907], [-6.081, 3.512, 16.971], [-2.339, 9.556, 16.906], [1.687, 6.126, 16.903], [1.14, 3.528, 16.901], [-8.091, 5.252, 16.941], [-4.342, 11.308, 16.967], [-0.302, 7.855, 16.936], [-0.888, 5.283, 16.948], [-1.461, 2.661, 16.971], [2.27, 8.716, 16.893], [-2.894, 6.995, 16.869], [-3.463, 4.405, 16.996], [0.281, 10.44, 16.931], [2.201, 4.662, 19.074], [-7.021, 6.386, 19.146], [-7.603, 3.804, 19.165], [-3.842, 9.845, 19.109], [0.193, 6.416, 19.111], [-0.386, 3.804, 19.114], [-0.989, 1.207, 19.135], [2.775, 7.275, 19.09], [-1.845, 8.126, 19.123], [-2.421, 5.541, 19.096], [-3.003, 2.927, 19.176], [0.769, 8.996, 19.148], [-4.426, 7.25, 19.068], [-5.029, 4.654, 19.153], [-1.257, 10.699, 19.087]]}, "structure_relaxed_in_r2scan": {"lattice_angstrom": [[4.319, 8.638, 0.0], [-8.638, 4.319, 0.0], [0.453, -0.983, 37.388]], "species": ["Rh", "Rh", "Rh", "Rh", "Rh", "Rh", "Rh", "Rh", "Rh", "Rh", "Rh", "Rh", "Rh", "Rh", "Rh", "As", "As", "As", "Rh", "As", "Rh", "Rh", "Rh", "Rh", "Rh", "Rh", "Rh", "Rh", "Rh", "As", "In", "Rh", "Rh", "In", "In", "In", "In", "As", "As", "As", "As", "As", "In", "In", "In", "In", "In", "As", "As", "As", "As", "As", "In", "In", "In", "In", "In", "As", "As", "As", "As", "As", "In", "In", "In", "In", "In", "As", "As", "As", "As", "As", "In", "In", "In", "In", "In", "As", "As", "As", "As", "As", "In", "In", "In", "In", "In", "As", "As", "As", "As", "As", "In", "In", "In", "In", "In", "As", "As", "As", "As", "As", "In", "In", "In", "In", "In", "Rh", "As", "As", "Rh", "Rh", "Rh", "Rh", "Rh", "Rh", "Rh", "Rh", "As", "Rh", "Rh", "As", "Rh", "As", "As", "Rh", "Rh", "Rh", "Rh", "Rh", "Rh", "Rh", "Rh", "Rh", "Rh", "Rh", "Rh", "Rh", "Rh", "Rh", "Rh", "Rh", "Rh", "Rh", "Rh", "Rh", "Rh", "Rh", "Rh", "Rh", "Rh", "Rh", "Rh", "Rh", "Rh", "Rh", "Rh", "Rh", "Rh", "Rh", "Rh", "Rh", "Rh", "Rh", "Rh", "Rh", "Rh", "Rh", "Rh", "Rh"], "cartesian_positions_angstrom": [[2.769, 6.811, -16.127], [-4.402, 6.792, -16.118], [-2.378, 5.096, -16.088], [-1.791, 7.643, -16.123], [-3.86, 9.36, -16.09], [0.214, 5.944, -16.097], [0.761, 8.51, -16.099], [-1.247, 10.243, -16.086], [-6.99, 5.923, -16.011], [-6.376, 8.537, -16.078], [-3.241, 11.944, -16.041], [-0.376, 3.348, -16.038], [-2.919, 2.483, -16.002], [-0.96, 0.742, -16.028], [-4.986, 4.169, -16.027], [0.813, 4.281, -14.024], [-0.812, 8.729, -14.017], [-4.503, 12.284, -13.957], [-2.813, 10.267, -13.821], [-4.056, 5.011, -13.934], [-2.932, 7.154, -13.8], [-5.791, 7.13, -13.771], [-1.854, 3.944, -13.835], [1.887, 8.822, -13.78], [-5.686, 10.104, -13.738], [-6.453, 4.41, -13.696], [-4.351, 2.473, -13.718], [0.016, 1.829, -13.732], [0.057, 6.515, -13.452], [-4.233, 8.671, -12.585], [-2.178, 2.128, -11.824], [0.064, 8.907, -11.784], [-0.076, 3.975, -11.798], [-6.966, 6.249, -11.519], [-1.664, 11.014, -11.515], [-1.741, 6.38, -11.472], [1.787, 6.58, -11.42], [2.129, 8.735, -9.919], [-1.97, 8.634, -9.987], [-2.088, 4.226, -9.956], [1.976, 4.315, -9.983], [-6.47, 4.314, -9.823], [-4.321, 8.632, -8.614], [0.036, 8.656, -8.298], [-0.024, 4.304, -8.29], [-4.258, 4.372, -8.374], [4.29, 8.578, -8.351], [0.008, 10.849, -6.848], [-4.302, 6.554, -6.91], [-4.33, 10.708, -6.904], [-0.004, 2.111, -6.842], [0.001, 6.483, -6.815], [2.16, 6.478, -5.344], [-2.16, 2.16, -5.344], [-2.16, 6.478, -5.344], [-2.16, 10.797, -5.344], [-6.478, 6.478, -5.344], [2.16, 8.638, -3.818], [-2.16, 4.319, -3.818], [-2.16, 8.638, -3.818], [-6.478, 4.319, -3.818], [2.16, 4.319, -3.818], [-4.319, 8.638, -2.29], [0.0, 0.0, -2.29], [0.0, 4.319, -2.29], [0.0, 8.638, -2.29], [-4.319, 4.319, -2.29], [-4.319, 10.797, -0.764], [0.0, 2.16, -0.764], [0.0, 6.478, -0.764], [-4.319, 2.16, -0.764], [-4.319, 6.478, -0.764], [-2.16, 6.478, 0.764], [-2.16, 10.797, 0.764], [-6.478, 6.478, 0.764], [2.16, 6.478, 0.764], [-2.16, 2.16, 0.764], [-2.16, 8.638, 2.29], [-6.478, 4.319, 2.29], [2.16, 4.319, 2.29], [2.16, 8.638, 2.29], [-2.16, 4.319, 2.29], [0.0, 4.319, 3.818], [0.0, 8.638, 3.818], [-4.319, 4.319, 3.818], [-4.319, 8.638, 3.818], [4.319, 8.638, 3.818], [0.0, 6.478, 5.344], [-4.319, 2.16, 5.344], [-4.319, 6.478, 5.344], [-4.319, 10.797, 5.344], [0.0, 2.16, 5.344], [-6.501, 6.468, 6.871], [2.182, 6.392, 6.83], [-2.165, 2.108, 6.897], [-2.162, 6.502, 6.823], [-2.154, 10.874, 6.916], [2.15, 8.512, 8.363], [-2.124, 8.614, 8.382], [2.101, 4.296, 8.439], [-6.536, 4.398, 8.497], [-2.228, 4.398, 8.42], [-0.057, 4.756, 9.968], [-4.429, 8.227, 9.985], [0.065, 8.164, 10.025], [-4.348, 4.823, 10.055], [4.195, 8.592, 10.09], [-2.227, 6.639, 10.326], [-2.321, 1.985, 10.74], [-2.692, 10.442, 10.76], [0.094, 6.572, 12.266], [-1.822, 8.56, 12.258], [-4.265, 9.691, 12.334], [0.813, 9.258, 12.383], [-0.803, 1.26, 12.424], [0.028, 3.772, 12.399], [-4.148, 7.059, 12.452], [-3.338, 12.202, 12.46], [-2.183, 5.625, 12.515], [-5.14, 4.606, 12.547], [2.699, 7.402, 12.526], [-6.992, 6.22, 12.644], [-2.816, 3.287, 12.596], [2.011, 5.046, 12.679], [-1.024, 10.857, 12.82], [-5.979, 7.557, 14.521], [-1.418, 6.715, 14.64], [1.191, 7.603, 14.691], [-3.413, 8.42, 14.669], [3.788, 8.43, 14.722], [-2.51, 1.556, 14.74], [-2.849, 10.996, 14.762], [-0.817, 9.282, 14.738], [0.027, 2.365, 14.768], [-6.612, 4.939, 14.764], [0.612, 5.019, 14.752], [-5.419, 10.189, 14.737], [-3.998, 5.813, 14.76], [-1.9, 4.137, 14.843], [-4.526, 3.285, 14.838], [-4.933, 8.711, 16.883], [-5.512, 6.115, 16.923], [-6.076, 3.514, 16.976], [-2.344, 9.558, 16.916], [1.686, 6.135, 16.916], [1.142, 3.531, 16.904], [-8.101, 5.249, 16.951], [-4.344, 11.301, 16.965], [-0.306, 7.842, 16.925], [-0.892, 5.279, 16.964], [-1.457, 2.669, 16.97], [2.273, 8.714, 16.915], [-2.9, 6.993, 16.872], [-3.464, 4.402, 17.0], [0.274, 10.435, 16.946], [2.204, 4.664, 19.09], [-7.02, 6.386, 19.133], [-7.598, 3.8, 19.159], [-3.849, 9.84, 19.132], [0.19, 6.397, 19.116], [-0.393, 3.804, 19.128], [-0.978, 1.21, 19.142], [2.775, 7.262, 19.115], [-1.85, 8.115, 19.116], [-2.426, 5.545, 19.114], [-2.987, 2.926, 19.174], [0.76, 8.994, 19.146], [-4.436, 7.247, 19.083], [-5.016, 4.649, 19.145], [-1.262, 10.693, 19.107]]}}], "notes_on_the_results": {"notes": ["in cells 1, 2, 3 and 4 the two interfaces together are rich in the semiconductor's anions, as the search could choose among a face's endings and add atoms; a real contact with fewer to draw on could have another barrier", "at electron barriers under 0.11 eV the Fermi level is inside r²SCAN's own conduction band, whose electrons may hold the barrier up", "in all of its cells the two crystals have mixed, so the interface isn't abrupt: the barrier there is that of the mixed layer found, and not of the contact's own crystal and face, and the interface energy includes the heat of that reaction, as far as this thin cell and short search let it go", "the search could add or remove atoms at the chemical potentials given, as if from a reservoir, and the interface energy includes what that gained; had the two crystals been their only source, with pure elements left over, the same cells would give 0.48 J/m², or less if those elements reacted in turn"]}, "run_times": ["structure search with the learned potential PET-MAD, 4 runs (65 to 177 atoms): 598 to 1,704 s each on 16 vCPUs (AMD EPYC, Intel Xeon).", "r²SCAN relaxation in our DFT code, 4 runs (65 to 177 atoms): 52 to 631 s each on 16 vCPUs (AMD EPYC, Intel Xeon).", "r²SCAN single point in our DFT code (65 atoms): 177 s on 16 vCPUs (AMD EPYC).", "r²SCAN single point in our DFT code, 3 runs (170 to 177 atoms): 254 to 273 s each on 60 vCPUs (AMD EPYC, Intel Xeon)."]}